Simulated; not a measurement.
{"formula": "Rb3Y2US6", "space_group": "C2/m", "property": "refractive index and optical absorption", "method": {"name": "r²SCAN+rVV10 by independent particles, moved to HSE06's gap, without excitons, local fields, phonons or spin–orbit coupling", "program": "dft", "known_error": "In our test on PbTe, whose gap spin–orbit coupling nearly closes, this method falsely made it a solar cell of 28% efficiency."}, "notes": ["Spin–orbit coupling, which is left out, splits a partly filled f shell, and may change the gap and this spectrum markedly.", "The onsets share the error of HSE06's gap. We have no test on such magnets, and in our tests on four magnetic dioxides of actinides HSE06 missed the measured gap by 0.3 eV on average.", "Coordinates of k are in the reciprocal axes of the conventional cell.", "The remaining notes are on the crystal's structure and ground state.", "A partly filled 5f shell has several states in r²SCAN, and a calculation can end in one that is up to 0.1 eV per atom above the lowest, with another gap and another ranking of the magnetic orders.", "The ground state's moments on uranium are the spins alone, without the orbital moments that spin–orbit coupling brings. The real moments on uranium, and their order, may be quite different, or they may vanish.", "r²SCAN puts the filled 5f levels of uranium too high and the empty ones too low, so the real gap may be much wider than r²SCAN's.", "With spin–orbit coupling a gap in r²SCAN+rVV10 is usually too narrow, so it needn't be nearer the real one than the gap without.", "r²SCAN+rVV10 can choose the wrong magnetic order, or give one to a crystal that really has none."], "caution": "Some of these results are doubtful; see the notes after them.", "values": {"refractive_index_at_long_wavelengths": 2.39, "electronic_permittivity": 5.72, "refractive_index_at_589_nm": 2.01, "refractive_index_at_589_nm_by_polarisation": {"along b": 1.96, "along a": 1.97, "perpendicular to the ab plane": 2.09}, "birefringence_at_long_wavelengths": 0.339, "birefringence_at_589_nm": 0.127, "abbe_number": null, "onset_of_direct_absorption_at_1_per_μm_eV": 1.02, "onset_above_band_gap_eV": 0.05, "onset_of_direct_absorption_at_10_per_μm_eV": 1.53, "direct_absorption_at_589_nm_per_μm": 2.3, "efficiency_of_an_ideal_solar_cell_0.5_μm_thick_by_direct_absorption_percent": 27.9}, "structure": {"cell": {"a": 7.088, "b": 12.277, "c": 7.973, "beta": 107.24}, "sites": [["Rb", "2a", 0, 0, 0], ["Rb", "4g", 0, 0.3341, 0], ["Y", "4h", 0, 0.1667, 0.5], ["U", "2d", 0, 0.5, 0.5], ["S", "4i", 0.2251, 0, 0.6953], ["S", "8j", 0.2352, 0.33, 0.6955]], "relaxed_in": "r²SCAN+rVV10", "starting_structure": "a calculated one from the Alexandria database"}, "ground_state": {"method": "r²SCAN+rVV10", "program": "dft", "energy_above_hull_meV_per_atom": 4, "magnetic_order": "ferromagnetic", "kind_of_order_is_decided_in_this_method": false}, "notes_on_the_results": {"notes": ["Spin–orbit coupling takes much of r²SCAN+rVV10's gap, so this spectrum, which lacks it, may be far from the real one.", "Every transition is moved up by 0.86 eV, which makes the least direct gap 1.02 eV, as in HSE06. The band gap in HSE06 is 0.97 eV, and without phonons nothing is absorbed between the two.", "The transition across r²SCAN+rVV10's least direct gap, at the zone-boundary point k = (0, 1, 0), is weak: its Kane energy 2|p|²/m is 0.14 eV, as a mean over polarisations. That is summed over the 2 transitions within about 0.03 eV of the lowest. The first transition at that point whose mean Kane energy is 1 eV or more lies 3.03 eV higher.", "The polarisations' onsets lie close together: their spread, from where one reaches 1 per μm to where all do, is 0.03 eV.", "Up to 8 eV, the mean ε₂, smoothed by 0.1 eV, has peaks of 3.6 at 1.2 eV, 0.75 at 2.3 eV, 5.1 at 4.9 eV and 6.8 at 7.6 eV.", "Light of 589 nm lies above the direct gap, so the index there is the real part of a complex one, which we haven't tested and which can change fast with the wavelength. The mean index rises by 0.1962 from 656 to 486 nm, for an Abbe number of 5.2, which doesn't count, since the crystal absorbs at or near those wavelengths.", "Sunlight (AM1.5G) offers 49.8 mA/cm² above the band gap of 0.97 eV, of which a film 500 nm thick on a mirror, with no reflection at its front, absorbs 44.6 by direct transitions. With only the radiative loss of a perfect absorber with that gap, a film's efficiency would be 27.9%. That is as uncertain as the absorption near the edge.", "The shift exceeds the gap that it corrects, so the strength of the absorption near the edge is uncertain. Where that absorption is strong, the index is uncertain too, even at long wavelengths. In a magnet one shift for all transitions is crude, and those within an ion's own shell, which colour many such crystals, are missing. With uranium, spin–orbit coupling could lower the edge by anything from almost nothing to about 1.2 eV, and no value from this spectrum is corrected for that. If p, d or f levels of uranium form a band edge, spin–orbit coupling mixes them, which can brighten a weak or forbidden transition, though not one that parity forbids. r²SCAN+rVV10 misplaces the f levels of uranium, so the transitions from or to them are unreliable.", "The remaining notes are on the crystal's structure and ground state.", "The magnetic order is undecided, since the lowest states are too close to rank with confidence. The spins lie 7.1 Å or more apart and hardly couple, so they would be paramagnetic at all but the lowest temperatures."]}, "run_times": {"this_property": ["HSE06 single point with band energies, 2 runs (12 atoms, 3×3×3 k-mesh, bands at 7 k-points, spin-polarised): 2.5 to 7.4 min each on 16 vCPUs.", "PBEsol+U single point, 2 runs (12 atoms, 8 k-points, spin-polarised): 10 to 26 s each on 4 vCPUs (Intel Xeon).", "PBEsol+U search for the lowest filling of the orbitals (12 atoms, 8 k-points, spin-polarised, light settings): 95 s on 4 vCPUs (Intel Xeon).", "r²SCAN+rVV10 single point with independent-particle optics, 2 runs (12 atoms, 160 k-points, spin-polarised): 3.6 min (1 k-point for the optics, 38 empty bands) and 18 min (82 empty bands, k·p interpolation between the k-points) on 16 vCPUs (Intel Xeon).", "Together these used 8.4 vCPU-hours."]}}